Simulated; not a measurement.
{"formula": "CdSiP2", "space_group": "I-42d", "property": "band gap's change with temperature", "method": {"name": "the non-adiabatic theory of Allen, Heine and Cardona, with r²SCAN's electrons and harmonic phonons from displaced atoms in a supercell", "program": "VASP 6.6.1, with our DFT code for the Born charges, the electronic permittivity and the expansion's effect on the gap; UPET 0.3.1 for the learned potentials; phonopy 4.13.0 to test the phonons; and our own scripts for the force constants, the longest polar waves, Fröhlich's estimate and the expansion", "known_error": "In our tests on tetrahedral group IV, III–V and II–VI semiconductors, 12 slopes near 300 K were typically 12% off measurement, mostly too gentle, and 15 zero-point shifts 40% off (most against the values in Miglio et al., arXiv:2011.12765), mostly too large in size, but other crystals may err far more: in LiH the method missed nearly all of the gap's measured fall from 0 to 300 K."}, "notes": ["Each shift, and each change of the cell, is from the static crystal, whose atoms are at rest. A band edge's shift is positive upward in energy. The edges' wave vectors are the ground state's, and a real or warm crystal may order its valleys otherwise. Excitons, spin–orbit coupling and the phonons' anharmonicity are left out.", "The thermal expansion is by the quasi-harmonic approximation to first order, in the learned potential PET-OMAD, on a structure that the potential relaxed and DFT didn't. Its strains are put on the cell that is given, and DFT gives their effect on the gap.", "The phonons were calculated in one supercell, of 64 atoms and with one wave vector for its electrons, and interpolated to a mesh of 18×18×18, with a correction for longer polar waves.", "The interpolation has the atoms' dipoles but not their quadrupoles, which overstates the piezoelectric coupling to sound, and can steepen the gap's fall by a few hundredths of a meV/K.", "Fröhlich's binding, αħω, is what the field of the polar phonons alone would give a carrier at its band edge, and is only for comparison. Its mass is the square of the mean of √m over directions and over the edge's bands, a polar phonon's energy from the edge.", "The remaining notes are on the crystal's structure and ground state.", "The gap in r²SCAN is typically 20 to 30% too narrow, by our tests."], "caution": "Some of these results are doubtful; see the notes after them.", "values": {"slope_at_300_K_meV_per_K": null, "zero_point_shift_meV": null, "shift_at_300_K_meV": null, "change_from_0_to_300_K_meV": null, "band_gap_at_300_K_in_r²SCAN_eV": null, "by_vibrations_at_a_fixed_lattice": {"slope_at_300_K_meV_per_K": -0.28, "zero_point_shift_meV": -65, "shift_at_300_K_meV": -119}, "valence_edge_at_a_fixed_lattice": {"at": "Γ", "slope_at_300_K_meV_per_K": 0.1, "zero_point_shift_meV": 29, "shift_at_300_K_meV": 46}, "conduction_edge_at_a_fixed_lattice": {"at": "Γ", "slope_at_300_K_meV_per_K": -0.18, "zero_point_shift_meV": -36, "shift_at_300_K_meV": -73}, "frohlich_coupling": {"hole": 0.25, "electron": 0.25}, "frohlich_binding_meV": {"hole": 10, "electron": 10}, "frohlich_mass_m_e": {"hole": 0.36, "electron": 0.36}, "mean_electronic_permittivity": 9.6, "mean_static_permittivity": 12.2, "mean_polar_phonon_meV": 41, "mean_phonon_meV": 33, "rms_displacement_along_one_axis_pm": {"Si": {"0 K": 4.8, "300 K": 8.0}, "P": {"0 K": 4.8, "300 K": 8.6}, "Cd": {"0 K": 4.4, "300 K": 10.8}}}, "structure": {"cell": {"a": 5.696, "c": 10.476}, "sites": [["Cd", "4a", 0, 0, 0], ["Si", "4b", 0, 0, 0.5], ["P", "8d", 0.2963, 0.25, 0.125]], "relaxed_in": "r²SCAN", "starting_structure": "a calculated one from the Open Quantum Materials Database"}, "ground_state": {"method": "r²SCAN", "program": "our DFT code", "energy_above_hull_meV_per_atom": 0, "band_gap_eV": 1.6, "magnetic_order": "none"}, "notes_on_the_results": {"notes": ["The expansion changes the volume by +0.42% at 0 K and +0.26% at 300 K, by which temperature it has changed a by +0.60% and c by −0.92%.", "That would move the gap by −11 meV at 0 K and −71 meV at 300 K, with a slope of −0.226 meV/K.", "A second learned potential, PET-MAD, gives its own expansion, likewise of a structure that it relaxed, which moves the gap by +8 meV at 0 K and 0 meV at 300 K, with a slope of −0.021 meV/K.", "The two potentials differ too much for either to be trusted.", "With that expansion the gap's shifts at 0 and 300 K would be −77 and −190 meV, with a slope of −0.505 meV/K. Those totals are too unsure to be among the values, and the shifts at a fixed lattice aren't those of a real crystal.", "Halving that mesh moves the shifts at 0 and 300 K by 4 and 1 meV, and the slope by 0.02 meV/K.", "In VASP's runs for the vibrations, the gap between the wave vectors of the ground state's edges is 1.61 eV before any shift."]}, "run_times": {"this_property": ["Our DFT code, r²SCAN single point, 8 runs (8 atoms): from 5 s (5×5×5 k-mesh) to 20 s (245 k-points) on 4 vCPUs, summing to 80 s.", "Our DFT code, r²SCAN DFPT permittivity and Born charges with their ground state (8 atoms, 5×5×5 k-mesh, 6×6×6 k-mesh for the field's response in a reduced basis): 2.0 min on 16 vCPUs (Intel Xeon).", "The learned potential PET-OMAD, relaxation, and quasi-harmonic phonons in supercells (8-atom unit cell): 2.5 min on 4 vCPUs (AMD EPYC).", "Our DFT code, r²SCAN single point with band energies, 8 runs (8 atoms, 75 k-points): from 6 s (bands at 8 k-points) to 12 s (bands at 37 k-points) on 4 vCPUs, summing to 64 s.", "The learned potential PET-MAD, relaxation, and quasi-harmonic phonons in supercells (8-atom unit cell): 3.4 min on 4 vCPUs (AMD EPYC)."]}}